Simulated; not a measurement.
{"formula": "MoZn7", "space_group": "Fm-3m", "property": "shifts of the vibrations at Γ with pressure", "method": {"name": "harmonic modes at Γ, from force constants by perturbation theory in r²SCAN, in cells with 2% less and more volume, with the shape and atoms relaxed", "program": "The DFT code, with our own scripts for the modes and their slopes", "known_error": "In our only test on a metal, Sb, the slope was nearly twice the measured one, while in 14 insulators without moments, half of 62 measured slopes, all under 10 cm⁻¹ per GPa, were met within 0.4."}, "notes": ["A Grüneisen parameter is −d ln ν/d ln V, and a slope is that times the frequency over the bulk modulus, both at zero pressure and 0 K.", "Under 50 cm⁻¹ neither a Grüneisen parameter nor a slope counts as a value, since a small error in the forces can change them much.", "In our tests, two codes' Grüneisen parameters differed by up to 0.15 for lines above 170 cm⁻¹, and mostly by up to 0.4 for those from 90 to 150, and none under 90 was compared. For a line near 90 cm⁻¹ that pressure softens fast, they were −5.9 and −4.4.", "In our tests on 20 non-magnetic metals in r²SCAN, 1.5 times the k-points along each axis changed the highest line's Grüneisen parameter by 3% or less in 18, and by 10 and 14% in the other two.", "The k-points can move a metal's low modes far: in our tests a denser mesh raised one by half in one metal, and made a large imaginary one real in another."], "caution": "Some of these results are doubtful; see the notes after them.", "values": {"highest_mode_slope_cm-1_per_GPa": 4.6, "highest_mode_gruneisen_parameter": 2.22, "least_gruneisen_parameter_of_modes_from_50_cm-1": 1.4, "modes": [{"frequency_cm-1": 49, "symmetry": "T1u", "allowed_in": "infrared", "gruneisen_parameter": null, "slope_cm-1_per_GPa": null, "kinetic_energy_and_motion": "Zn 82%, Mo 18%"}, {"frequency_cm-1": 97, "symmetry": "Eu", "allowed_in": "neither Raman nor infrared", "gruneisen_parameter": 1.4, "slope_cm-1_per_GPa": 1.1, "kinetic_energy_and_motion": "Zn 100%"}, {"frequency_cm-1": 108, "symmetry": "T2u", "allowed_in": "neither Raman nor infrared", "gruneisen_parameter": 1.8, "slope_cm-1_per_GPa": 1.6, "kinetic_energy_and_motion": "Zn 100%"}, {"frequency_cm-1": 143, "symmetry": "T1u", "allowed_in": "infrared", "gruneisen_parameter": 1.6, "slope_cm-1_per_GPa": 1.9, "kinetic_energy_and_motion": "Zn 74%, Mo 26%"}, {"frequency_cm-1": 146, "symmetry": "T2u", "allowed_in": "neither Raman nor infrared", "gruneisen_parameter": 2.5, "slope_cm-1_per_GPa": 3.1, "kinetic_energy_and_motion": "Zn 100%"}, {"frequency_cm-1": 198, "symmetry": "T1u", "allowed_in": "infrared", "gruneisen_parameter": 1.98, "slope_cm-1_per_GPa": 3.3, "kinetic_energy_and_motion": "Zn 99%"}, {"frequency_cm-1": 211, "symmetry": "A2u", "allowed_in": "neither Raman nor infrared", "gruneisen_parameter": 1.84, "slope_cm-1_per_GPa": 3.3, "kinetic_energy_and_motion": "Zn 100%"}, {"frequency_cm-1": 244, "symmetry": "T1u", "allowed_in": "infrared", "gruneisen_parameter": 2.22, "slope_cm-1_per_GPa": 4.6, "kinetic_energy_and_motion": "Zn 62%, Mo 38%"}], "bulk_modulus_GPa": 118}, "structure": {"cell": {"a": 7.703}, "sites": [["Mo", "4a", 0, 0, 0], ["Zn", "4b", 0.5, 0.5, 0.5], ["Zn", "24d", 0, 0.25, 0.25]], "relaxed_in": "r²SCAN", "starting_structure": "a calculated one from the Materials Project"}, "ground_state": {"method": "r²SCAN", "program": "dft", "energy_above_hull_meV_per_atom": 23, "magnetic_order": "none"}, "notes_on_the_results": {"notes": ["If it's really a metal, free electrons largely hide the infrared lines.", "A separate calculation of its harmonic spectrum, by frozen waves, found no imaginary mode at its own wavevectors."]}, "run_times": {"this_property": ["r²SCAN relaxation in a fixed cell (8 atoms, 9×9×9 k-mesh, 1 step): 7 s on 4 vCPUs (AMD EPYC 9R45).", "r²SCAN relaxation in a fixed cell, 2 runs (8 atoms, 9×9×9 k-mesh, 1 step): 8 to 9 s each on 4 vCPUs (AMD EPYC).", "r²SCAN DFPT Γ-point phonons with their ground state, 3 runs (8 atoms, 9×9×9 k-mesh): 4.8 to 5.1 min each on 16 vCPUs (AMD EPYC), summing to 15 min.", "Together these used 4.0 vCPU-hours."]}}